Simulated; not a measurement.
{"formula": "Pd5Au6In", "space_group": "Cmmm", "property": "orbital make-up of the electronic states", "method": {"name": "r²SCAN, with Löwdin's projections of the states", "program": "our DFT code", "known_error": "In our tests on 61 crystals, our DFT code and VASP agreed within 0.05 eV on a centre and 1 point on a share nine times in ten, but another choice of orbitals often changes a share by 10 to 60% of itself, and typically moves a centre by 0.1 eV, or by 0.3 for an early metal's d and 0.7 for a metal's p."}, "notes": ["Our DFT code projects the states on free atoms' orbitals, made orthogonal by Löwdin's method, and our own script averages over energy, so counts and shares are approximate.", "A shell's centre is the mean energy of the middle 80% of its filled states, over all its element's atoms, and its marks are the means around their 10% and 90% points. Its count includes its share of the bonds, so a formally empty shell has one too.", "Energies are from the Fermi level, and states are counted down to −12 eV, or −17 for In 5s and In 5p. A shell may have gaps between its marks, so its centre is a mean and needn't be a level. Weight in a distant band can pull a mark far out, and the centre too.", "Densities of states are of both spins, and are converged to about 5%, except beside narrow peaks and in dips. Those at the Fermi level are averaged over about 0.1 eV, so beside a steep edge they take in its tail.", "The rest of the states lies in shells that aren't named, such as most elements' outer s, or in no orbital, as between the atoms. Most metals' empty p shells aren't projected on, so their neighbours' counts and shares take in part of that weight.", "These states are calculated without spin–orbit coupling, which would split Au 5d and In 5p."], "values": {"filled_shells": {"Pd 4d": {"electrons_per_atom": 9.4, "centre_eV": -2.22, "lower_mark_eV": -4.9, "upper_mark_eV": -0.8}, "Au 5d": {"electrons_per_atom": 9.7, "centre_eV": -4.26, "lower_mark_eV": -5.8, "upper_mark_eV": -1.8}, "In 5s": {"electrons_per_atom": 1.2, "centre_eV": -6.57, "lower_mark_eV": -8.8, "upper_mark_eV": -1.6}, "In 5p": {"electrons_per_atom": 2.2, "centre_eV": -4.32, "lower_mark_eV": -6.9, "upper_mark_eV": -0.8}}, "states_at_the_fermi_level_per_eV_per_atom": 0.39, "mean_states_per_eV_per_atom_in_ranges_from_the_fermi_level": {"−1.5 to 0 eV": 1.21, "−0.3 to 0 eV": 0.42, "0 to 0.3 eV": 0.33, "0 to 1.5 eV": 0.29}, "shares_at_the_fermi_level_percent": {"Pd 4d": 44, "Au 5d": 16, "In 5p": 8, "In 5s": 3, "the rest": 29}, "states_at_the_fermi_level_per_eV_per_atom_of_its_element": {"Pd 4d": 0.41, "Au 5d": 0.13, "In 5s": 0.12, "In 5p": 0.35}}, "structure": {"cell": {"a": 4.109, "b": 12.23, "c": 7.91}, "sites": [["Pd", "2a", 0, 0, 0], ["Pd", "4i", 0, 0.3325, 0], ["Pd", "4j", 0, 0.3378, 0.5], ["Au", "4l", 0, 0.5, 0.2399], ["Au", "8n", 0, 0.1687, 0.2473], ["In", "2d", 0, 0, 0.5]], "relaxed_in": "r²SCAN", "starting_structure": "a calculated one from the Alexandria database"}, "ground_state": {"method": "r²SCAN", "program": "our DFT code", "energy_above_hull_meV_per_atom": 40, "magnetic_order": "none"}, "notes_on_the_results": {"notes": ["Within 1.5 eV of the Fermi level the density of states, per eV and atom and averaged over about 0.1 eV, is highest (2.02) at the lower end of that range. Within 1.5 eV of the Fermi level it is lowest (0.25) at +0.60 eV."]}, "run_times": {"this_property": ["Our DFT code, r²SCAN single point with density of states (12 atoms, 405 k-points, 2,601-point k-mesh for the density of states): 69 s on 16 vCPUs (Intel Xeon)."]}}